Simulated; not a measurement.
{"formula": "Cs3V2Cl9", "space_group": "P6_3/mmc", "property": "Bader charges", "method": {"name": "r²SCAN+U+rVV10 (U = 1 eV on V), with Bader's analysis of the density", "program": "our DFT code", "known_error": "In our tests on over 100 crystals, our DFT code's and VASP's mean charges of an element differed by 0.01 e in the median, and by about 0.3 e at most, in perchlorates, where our DFT code's match a calculation with all the electrons."}, "notes": ["A Bader charge is not an oxidation state: in a salt it's usually smaller, and in an alloy it also counts how the atoms share the space.", "Our own script averages the atoms' charges, and gives any maximum of the density on a bond between two like atoms of a non-metal or metalloid to those atoms.", "The remaining notes are on the crystal's structure and ground state.", "In our tests on five chlorides and bromides, the gap in r²SCAN with a U was up to 1.5 eV too narrow.", "r²SCAN+U+rVV10 can choose the wrong magnetic order, or give one to a crystal that really has none."], "caution": "The crystal's structure or ground state is in some doubt; see the notes after the results.", "structure": {"cell": {"a": 7.19, "c": 17.747}, "sites": [["Cs", "2b", 0, 0, 0.25], ["Cs", "4f", "1/3", "2/3", 0.0799], ["V", "4f", "1/3", "2/3", 0.6569], ["Cl", "6h", 0.5152, 0.0304, 0.25], ["Cl", "12k", 0.1748, 0.3496, 0.5899]], "relaxed_in": "r²SCAN+U+rVV10 (U = 1 eV on V)", "starting_structure": "a calculated one from the Materials Project"}, "values": {"mean_charges_e": {"Cs": 0.88, "V": 1.76, "Cl": -0.68}, "mean_basin_volumes_Å3": {"Cs": 35.6, "V": 9.3, "Cl": 30.1}}, "ground_state": {"method": "r²SCAN+U+rVV10", "program": "our DFT code", "energy_above_hull_meV_per_atom": 0, "magnetic_order": "antiferromagnetic", "kind_of_order_is_decided_in_this_method": false}, "notes_on_the_results": {"notes": ["The remaining notes are on the crystal's structure and ground state.", "The magnetic order is undecided, since the lowest states are too close to rank with confidence.", "The gap depends on the order: in r²SCAN+U+rVV10 and on the same k-points, another state, with a net moment of 4.0 μB per formula unit, has a gap that is 0.28 eV narrower."]}, "run_times": {"this_property": ["Our DFT code, r²SCAN+U+rVV10 single point with Bader charges (28 atoms, 81 k-points, spin-polarised): 47 s on 16 vCPUs (AMD EPYC)."]}}